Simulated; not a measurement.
{"property": "XPS core-level shifts at a defect", "host": "hafnon, HfSiO₄", "formula": "HfSiO4", "space_group": "I4_1/amd", "defect": "P on a site of Si next to P on a site of Si", "symbol": "P_Si–P_Si(0)", "charge": 0, "series": ["Core-level shifts of P in hafnon, HfSiO₄", "Core-level shifts of the host's atoms around a guest on a site of Si next to P on a site of Si in hafnon, HfSiO₄"], "method": "Every value is calculated by DFT, and not measured, in the plane-wave PAW program VASP 6.6.1. The cell has 180 sites, on a lattice from r²SCAN in our DFT code, with one mean-value k-point, a cutoff of 410 eV and the PAW files Hf_sv_GW, O, P_GW and Si_GW. The start is the lowest state of this charge in an earlier search of many sites, shapes and spins, in r²SCAN and HSE06. Its relaxation is in the meta-GGA r²SCAN, as a closed shell. That state's bonds, charges and core levels are used to choose at most three atoms, within 5.5 Å of the defect. On that structure, r²SCAN, the screened hybrid HSE06 and the GGA PBEsol give each one's binding energy as the difference of two total energies (ΔSCF), without and with a whole core hole. Its electron leaves the cell, the valence electrons relax, and the atoms and the other core electrons are held. The hole has no spin, and there is no spin–orbit coupling. Such an energy holds a constant of the PAW file, so only its shift is given, from a reference in the same supercell. Our own code aligns each cell with the perfect one by its far atoms' core levels, and takes out the potential of a charged defect's images, as Kumagai and Oba's point charges (Phys. Rev. B 89, 195205) in the crystal's calculated static permittivity. Bader charges are from critic2, with the smooth valence density summed in the whole density's basins, so they can differ from all-electron ones. The warm-ups start from neutral atoms' density, which in a charged cell draws a harmless warning from VASP's mixer (BRMIX).", "definitions": "A positive shift is to a higher binding energy. It's that between two peaks of one sample, with one Fermi level, in the limit of few defects. A defect that moves the Fermi level also moves all the peaks together, which isn't counted. A charged defect's own potential is counted, with no screening by free carriers or by a nearby defect of the other sign. The initial-state part is from the Kohn–Sham core level in the ground state, and the screening part is the rest, which is negative where the electrons screen the hole better than at the reference. The final state is the one that an SCF with a closed shell reached, and there are no satellites, widths or intensities. Few atoms lie beside a dilute defect, so a shift doesn't show that its peak could be seen. A small v is a vacancy.", "lab_check": "This method missed its lab check, whose mark was a mean miss of 25%. On 36 shifts of a host's atom with one or two known bonds changed, r²SCAN's mean miss was 0.63 eV, or 56% of the measured shifts' mean size (59% in HSE06 and 52% in PBEsol). Of the 34 that were measured at 0.3 eV or more, it gave 33 the right sign and 1 almost no shift, but it gave the smaller shift of Si–H in silicon the wrong sign. All are lines of O, C, Si, Ge or As, so no metal's line was checked, and none was measured at a lone defect in a bulk crystal. They are of the same bond at a surface, at an interface or in a film, where its strain, screening and charge differ. Our shift was too large in 13 of the 14 where our defect was charged (mostly O–H), and too small in 15 of the 22 where it was neutral. On 6 shifts between two forms of a guest, mostly in heavily doped or implanted samples, r²SCAN's mean miss was 2.55 eV (89%), with every sign right. Most of that miss is from two shifts in SiO₂ between forms of opposite charge, which it made about 2.5 times too large.", "known_error": "In our tests in r²SCAN, a cell about twice as large moved 35 shifts at 16 charged defects by a mean 0.02 eV (1.5% of their mean size) and at most 0.08, and 12 shifts at 6 neutral ones by a mean 0.04 eV (6%) and at most 0.15, at a deep defect in silicon. A cutoff of 600 eV with harder PAW files for the light elements moved 20 shifts by a mean 0.01 eV (0.7%). Like atoms' core levels in the perfect cells differ by up to 0.04 eV, and mostly by under 0.01, so a shift of under 0.1 eV means little. Searching 61 defects again, with three times the random moves, found a lower state at 7 of their 183 stable charges (4%).", "notes": ["In our tests on a few gas molecules, the frozen core of this PAW file for P made P 2p shifts about 8% larger than all-electron ΔSCF's in PySCF."], "lines": [{"line": "P 2p", "atom": "P1", "which": "the defect's own P", "neighbours_in_r²SCAN": "3 O at 1.57 to 1.59 Å and 1 Si at 2.31 Å", "Bader_charge_in_r²SCAN_e": 2.3, "against": "the line of P_Si(+1) in the same crystal", "shift_eV": {"r²SCAN": -2.52, "HSE06": -2.5, "PBEsol": -2.31}, "agreement_between_methods": "The three methods agree on the sign. They span 0.21 eV, or 9% of their mean size.", "parts_in_r²SCAN_eV": {"initial_state": -2.19, "screening": -0.33}, "alignment_and_images_included_in_r²SCAN_eV": -0.27, "reference_sites_in_r²SCAN": [{"neighbours": "4 O at 1.54 Å", "Bader_charge_e": 3.75}]}, {"line": "P 2p", "atom": "P2", "which": "the defect's own P", "neighbours_in_r²SCAN": "4 O at 1.54 to 1.55 Å", "Bader_charge_in_r²SCAN_e": 3.75, "against": "the line of P_Si(+1) in the same crystal", "shift_eV": {"r²SCAN": -0.29, "HSE06": -0.29, "PBEsol": -0.28}, "agreement_between_methods": "The three methods agree on the sign. They span 0.01 eV, or 3% of their mean size.", "parts_in_r²SCAN_eV": {"initial_state": -0.29, "screening": 0.0}, "alignment_and_images_included_in_r²SCAN_eV": -0.27, "reference_sites_in_r²SCAN": [{"neighbours": "4 O at 1.54 Å", "Bader_charge_e": 3.75}]}, {"line": "O 1s", "atom": "O6", "which": "the O whose bonds the defect changes most, or one of several such, which is on or near a site of its own, 1.5 Å from the nearest part of the defect", "neighbours_in_r²SCAN": "1 P at 1.55 Å and 2 Hf at 2.22 to 2.34 Å", "Bader_charge_in_r²SCAN_e": -1.49, "against": "the line of O in the perfect crystal", "shift_eV": {"r²SCAN": 1.2, "HSE06": 1.2, "PBEsol": 1.12}, "agreement_between_methods": "The three methods agree on the sign. They span 0.08 eV, or 7% of their mean size.", "parts_in_r²SCAN_eV": {"initial_state": 1.05, "screening": 0.15}, "alignment_and_images_included_in_r²SCAN_eV": 0.01, "reference_sites_in_r²SCAN": [{"neighbours": "1 Si at 1.62 Å and 2 Hf at 2.12 to 2.26 Å", "Bader_charge_e": -1.48}]}], "structure_in_r²SCAN": {"shape": "One P lies between the sites, with 3 O at 1.57 to 1.59 Å and 1 Si at 2.31 Å. One P lies on a 4-fold site of Si, with 4 O at 1.54 to 1.55 Å. A 4-fold site of Si is empty, 1.09 Å from the P and 3.60 Å from the P. Those two atoms are 3.94 Å apart.", "largest_force_eV_per_Å": 0.03, "triplet_above_the_closed_shell_at_this_structure_and_k_point_eV": 4.33, "nearest_and_most_shifted_atoms": {"columns": "atom, x, y and z (Å from the defect's middle), Bader charge (e), and initial-state shift (eV; Hf 4f, O 1s, P 2p and Si 2p) from its own site in the perfect crystal, or for one of the defect's own atoms from its reference", "rows": ["P1 1.092 -0.655 -0.811 +2.30 -2.19", "P2 -2.187 0.326 1.148 +3.75 -0.29", "O3 -1.032 0.307 2.161 -1.48 +0.90", "O4 -2.181 1.499 0.146 -1.48 +1.03", "O5 -3.378 0.337 2.133 -1.49 +0.98", "O6 -2.185 -0.856 0.151 -1.49 +1.05", "O7 1.099 -0.882 0.739 -1.46 +0.64", "O8 2.266 0.224 -1.429 -1.45 +0.47", "O9 -0.107 0.212 -1.406 -1.45 +0.52", "O10 1.098 1.605 0.895 -1.20 -1.80", "Si11 1.094 -2.755 -1.773 +3.14 -0.05", "O12 1.097 -1.738 -3.112 -1.44 -0.19", "O13 -0.156 -3.098 -0.719 -1.46 -0.23", "O14 2.339 -3.104 -0.719 -1.46 -0.29", "Hf15 1.108 0.359 -3.451 +2.71 +0.06", "Hf16 1.142 0.448 2.523 +2.72 -0.42", "Hf17 1.099 3.526 1.185 +2.69 -0.75"]}, "references": {"P_Si(+1)": "One P lies on a 4-fold site of Si, with 4 O at 1.54 Å."}, "primitive_cell_Å": ["3.2906 3.2906 2.9854", "-3.2906 -3.2906 2.9854", "3.2906 -3.2906 -2.9854"], "supercell_matrix": [[3, 1, 1], [-1, 0, 2], [-2, -3, -2]], "nearest_image_Å": 13.7}, "run_times": ["r²SCAN relaxation in VASP, with core levels and a triplet's single point, 2 runs (180 atoms): 1,367 to 1,630 s each on 16 vCPUs (AMD EPYC).", "r²SCAN relaxation of the perfect cell in VASP, with core levels (180 atoms): 632 s on 16 vCPUs (AMD EPYC).", "r²SCAN single point in VASP, and its Bader charges in critic2, 3 runs (180 atoms): 310 to 401 s each on 16 vCPUs (AMD EPYC, Intel Xeon).", "r²SCAN single points without a core hole and with each, in VASP, from a semilocal warm-up, 3 runs (180 atoms): 942 to 1,879 s each on 16 vCPUs (AMD EPYC, Intel Xeon).", "HSE06 single point without a core hole, in VASP, from a semilocal warm-up, 3 runs (180 atoms): 1,862 to 2,858 s each on 16 vCPUs (AMD EPYC).", "HSE06 single point with a core hole, in VASP, from a semilocal warm-up, 5 runs (180 atoms): 2,060 to 3,206 s each on 16 vCPUs (AMD EPYC).", "PBEsol single points without a core hole and with each, in VASP, from a semilocal warm-up, 3 runs (180 atoms): 428 to 864 s each on 16 vCPUs (AMD EPYC).", "PBEsol single point without a core hole, in VASP, from a semilocal warm-up (180 atoms): 259 s on 16 vCPUs (AMD EPYC)."]}